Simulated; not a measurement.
{"formula": "Ta6NbCo6", "space_group": "R-3m", "property": "plasma frequency and Fermi velocity", "method": {"name": "r²SCAN", "program": "The DFT code and BoltzTraP2 26.3.1", "known_error": "In our tests on 28 metals, its plasma frequencies missed the measured ones by 13% in the median and were mostly too high, most of all in the magnets Fe and FeSn, at 1.7 and 2.6 times the measured."}, "notes": ["BoltzTraP2 interpolated the bands from 7050 irreducible k-points. The sums over the Fermi surface are at 300 K, without spin–orbit coupling, averaged over magnetic domains. The plasma frequency is Drude's, unscreened. All electrons are taken to have one mean free path λ, which isn't calculated. Correlations that make electrons heavier are left out.", "These are the figures of the magnetic order that is given, and can change much with that order.", "The remaining notes are on the crystal's structure and ground state.", "r²SCAN puts the magnetic metals Cr, Fe and Co too low in energy beside many of their compounds, so one that has been made can seem unstable, most of all where that element is among its competing phases."], "caution": "The crystal's structure or ground state is in some doubt; see the notes after the results.", "structure": {"cell": {"a": 4.94, "c": 26.16}, "sites": [["Ta", "6c", 0, 0, 0.1655], ["Ta", "6c", 0, 0, 0.3458], ["Ta", "6c", 0, 0, 0.4501], ["Nb", "3a", 0, 0, 0], ["Co", "18h", 0.1627, 0.8373, 0.745]], "relaxed_in": "r²SCAN", "starting_structure": "a calculated one from the Open Quantum Materials Database"}, "values": {"plasma_frequency_eV": 2.65, "rms_fermi_velocity_1e5_m_per_s": 2.02, "resistivity_times_mean_free_path_1e-16_ohm_m2": 15.2, "lowest_plasma_frequency_eV": 2.3, "highest_plasma_frequency_eV": 2.81, "resistivity_times_mean_free_path_along_best_axis_1e-16_ohm_m2": 13.8, "resistivity_times_mean_free_path_along_worst_axis_1e-16_ohm_m2": 19.1, "spin_polarisation_of_current_percent": -5}, "ground_state": {"method": "r²SCAN", "program": "dft", "energy_above_hull_meV_per_atom": 60, "magnetic_order": "ferrimagnetic", "kind_of_order_is_decided_in_this_method": false}, "notes_on_the_results": {"notes": ["The plasma frequency is 2.81 eV in the ab plane and 2.30 along c, with a root mean square of 2.65.", "The resistivity times λ is 13.8 × 10⁻¹⁶ Ω m² in the ab plane and 19.1 along c, with a harmonic mean of 15.2.", "The mean plasma frequency is 1.83 eV for the majority spin and 1.92 eV for the minority spin, which add in squares. In these sums the two spins have 0.42 and 0.52 states per eV and atom, with root-mean-square velocities of 2.09 and 1.96 × 10⁵ m/s. With one relaxation time, the current's spin polarisation is 5%, in favour of the minority spin.", "The remaining notes are on the crystal's structure and ground state.", "The magnetic order is undecided, since the lowest states are too close to rank with confidence. DFT often gives a metal weak moments that the real one lacks, so this one's may not be real.", "In its magnetic order, a distortion strains the crystal by up to 0.7%, which is averaged out in the structure that is given."]}, "run_times": {"this_property": ["r²SCAN single point with band energies, 30 runs (13 atoms, 500 k-points, spin-polarised): from 38 s (bands at 441 k-points) to 89 s (bands at 320 k-points) on 16 vCPUs, summing to 33 min.", "BoltzTraP2, band interpolation and Boltzmann transport, 4 runs (13 atoms): from 6 s (18 bands, 113 irreducible k-points) to 44 s (19 bands, 2,350 irreducible k-points) on 4 vCPUs (AMD EPYC), summing to 68 s.", "BoltzTraP2, band interpolation and Boltzmann transport (13 atoms, 19 bands, 7,050 irreducible k-points): 2.8 min on 32 vCPUs (AMD EPYC).", "Together these used 10 vCPU-hours."]}}